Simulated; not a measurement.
{"formula": "Y8CoIn3", "space_group": "P6_3mc", "property": "surface energy and work function", "of": {"face": "(0 0 0 1)", "terminations": ["3 Y, with 3 In at 0.29 Å beneath it as cut", "3 Y, with Y at 0.09 Å beneath it as cut"]}, "method": {"name": "r²SCAN on a slab", "program": "dft", "known_error": "In our r²SCAN tests on four faces of Fe and Ni, work functions were 0.25 to 1.0 eV too low, and Fe's mean surface energy matched measurement; other magnets' are untested."}, "notes": ["The slab was started in the crystal's magnetic order, and no other was tried at the face.", "The surface stress is rough: in our test on one face of a metal, it went from 0.8 to 1.9 N/m with the mesh and the thickness.", "The moments are sizes, for each element's outermost atoms, however deep those lie. Each is within a sphere whose radius is about 0.4 of its atom's shortest bond, so a change in that bond at the face changes the value by that alone.", "The cut breaks 17.1 Y–Y (3.54 to 3.63 Å), 16.1 Y–In (3.26 to 3.83 Å) and 1.1 Y–Co (2.74 Å) bonds per nm², for the two new faces together.", "The slab's two sides differ, so its energy and stress are their means, and any pair of numbers is in the order of the terminations.", "The slab is bare and stoichiometric. A learned potential (PET-OMat) chose its cut and starting positions, from which r²SCAN relaxed it, with its middle held. A reconstruction may have been missed, and no other thickness was tried.", "The remaining notes are on the crystal's structure and ground state.", "r²SCAN can give a metal moments that are too large, or that the real one lacks, and can choose the wrong order."], "structure": {"cell": {"a": 10.382, "c": 7.076}, "sites": [["Y", "2a", 0, 0, 0], ["Y", "2b", "1/3", "2/3", 0.0982], ["Y", "6c", 0.177, 0.823, 0.7787], ["Y", "6c", 0.4647, 0.5353, 0.4868], ["Co", "2b", "1/3", "2/3", 0.7117], ["In", "6c", 0.1636, 0.8364, 0.2383]], "relaxed_in": "r²SCAN", "starting_structure": "a calculated one from the Materials Project", "slab": {"atoms": 48, "thickness_A": 14.2, "surface_cell": {"a": 10.38, "b": 10.38, "gamma": 120.0}}}, "values": {"mean_surface_energy_J_per_m2": 1.2, "work_function_eV": [3.34, 2.85], "mean_tensile_surface_stress_averaged_over_directions_N_per_m": 1.3, "outer_atoms_move_out_from_slab_middle_A": [{"Y": 0.03}, {"Y": -0.02}], "moment_within_spheres_of_topmost_atoms_μB": [{"Co": 1.24}, {"Co": 0.73}], "their_moment_within_spheres_in_the_crystal_μB": [{"Co": 1.17}, {"Co": 1.18}]}, "ground_state": {"method": "r²SCAN", "program": "dft", "energy_above_hull_meV_per_atom": 0, "magnetic_order": "antiferromagnetic"}, "notes_on_the_results": {"notes": ["Another cut of this face gives 1.25 J/m², as the mean of its two sides."]}, "run_times": {"this_property": ["The learned potential PET-OMat, first guess at the structure, which DFT may not use (48 atoms): 10 s on 4 vCPUs (AMD EPYC).", "The learned potential PET-OMat, screening and relaxations of candidate slabs, 4 runs (at most 96 atoms): from 66 s (1 face) to 4.0 min (5 faces) on 16 vCPUs (AMD EPYC), summing to 8.3 min.", "r²SCAN relaxation in a fixed cell, 3 runs (96 atoms, spin-polarised, cell with vacuum): from 16 min to 19 min (both of those: 8 k-points, 6 steps) on 32 vCPUs (AMD EPYC), summing to 51 min.", "r²SCAN relaxation in a fixed cell, 2 runs (48 atoms, 16 k-points, spin-polarised, cell with vacuum, 6 steps): 3.6 to 5.3 min each on 16 vCPUs (AMD EPYC).", "r²SCAN single point, 4 runs (spin-polarised): from 7.7 min (96 atoms, 18 k-points, cell with vacuum) to 12 min (96 atoms, 24 k-points, cell with vacuum) on 32 vCPUs (AMD EPYC), summing to 40 min.", "r²SCAN single point, 4 runs (48 atoms, spin-polarised): from 3.4 min (36 k-points, cell with vacuum) to 15 min (216 k-points) on 16 vCPUs (AMD EPYC), summing to 29 min.", "Together these used 61 vCPU-hours.", "These runs were for 5 cuts of its faces together."]}}